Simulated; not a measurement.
{"formula": "BP", "space_group": "F-43m", "property": "an insulator's quasiparticle gap, as photoemission measures it", "method": {"name": "G₀W₀, starting from the crystal as relaxed in r²SCAN", "program": "dft", "settings": {"start": "PBE"}, "as_run": ["G₀W₀ from PBE, by the DFT code, on the structure that r²SCAN relaxed in the DFT code, with the screening's full dependence on frequency and without spin–orbit coupling or phonons."], "by_quantity": ["band gap, least direct gap: G₀W₀ from PBE"], "in_general": "One step of many-body perturbation theory corrects a starting functional's band edges for screened exchange and correlation. Excitons, phonons and spin–orbit coupling, which usually lower absorption edges, are left out. Started from r²SCAN it averaged 0.1 eV above 24 simple solids' measured gaps, and started from HSE06 0.3, scattering by 0.2. From r²SCAN, shallow filled d levels left gaps too narrow, by 1.4 eV in CuCl and 0.5 in ZnO, probably partly because our basis is incomplete. The DFT code calculates the quasiparticle levels. Our own scripts extrapolate them in plane waves and k-points, interpolate the corrections onto the crystal's denser bands, and for heavy atoms may estimate spin–orbit coupling from its effect in r²SCAN.", "caveats": ["One step of GW depends on its start. From PBE it usually leaves gaps too narrow, most with shallow filled d levels, or where it more than doubles PBE's gap."]}, "notes": ["G₀W₀ from PBE, by the DFT code, on the structure that r²SCAN relaxed in the DFT code, with the screening's full dependence on frequency and without spin–orbit coupling or phonons."], "caution": "Some of these results are doubtful; see the notes after them.", "structure": {"cell": {"a": 4.537}, "sites": [["B", "4a", 0, 0, 0], ["P", "4c", 0.25, 0.25, 0.25]], "relaxed_in": "r²SCAN", "starting_structure": "a measured one from the Crystallography Open Database"}, "values": {"band_gap_by_G₀W₀_from_PBE_in_eV": 2.03, "least_direct_gap_by_G₀W₀_from_PBE_in_eV": 4.39, "excess_of_the_least_direct_gap_over_the_band_gap_by_G₀W₀_from_PBE_in_eV": 2.36}, "notes_on_the_results": {"notes": ["Band gap by G₀W₀: 2.03 eV, indirect, from Γ to a point near k = (0.83, 0, 0). The least direct gap is 4.39 eV, at Γ. Here k is in the reciprocal axes of the conventional cell.", "In PBE, G₀W₀'s two edge states lie 1.24 eV apart. With bare exact exchange in place of PBE's exchange and correlation they would lie 7.0 eV apart, so screening takes back 5.0 eV. The quasiparticles' weights Z are 0.79 at the top and 0.80 at the bottom.", "Convergence: 512 k-points, with the screening and the empty bands cut off at 100 eV, give an unconverged 1.82 eV. Extrapolating the mesh, from 216 and 512 points, changes that by +0.01 eV. Extrapolating the basis, by runs with harder PAW files and cutoffs of up to 600 eV on a coarser mesh, changes it by +0.20 eV. An edge lies between the mesh's points, where the correction is interpolated. The numerical error is about ±0.06 eV, mostly from the basis."], "on_the_method": {"caveats": ["An edge lies between the mesh's points, where the correction is interpolated. The numerical error is about ±0.06 eV, mostly from the basis."], "uncertainty_of_the_calculation": {"band gap": "0.06 eV"}}}, "run_times": {"this_calculation": ["G₀W₀@PBE quasiparticle energies with their ground state, 6 runs (2 atoms): from 2 s (16 k-points, 57 bands, 100 eV screening cutoff) to 58 s (8×8×8 k-mesh, 57 bands, 100 eV screening cutoff) on 4 vCPUs, summing to 2.5 min.", "r²SCAN single point with band energies (2 atoms, 7×7×7 k-mesh, bands at 38 k-points): 1 s on 4 vCPUs (Intel Xeon).", "Together these used 10 vCPU-minutes."]}}